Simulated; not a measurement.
{"formula": "Bi2Se3", "space_group": "R-3m", "property": "sound speeds, the Debye temperature, and rough estimates of the thermal conductivity", "method": {"name": "Christoffel's equation for sound, starting from the crystal as relaxed in rVV10", "program": "VASP 6.6.1", "run_in": "rVV10", "by_quantity": ["Debye temperature, longitudinal speed of sound, transverse speed of sound: rVV10, from the elastic constants"], "in_general": "The elastic constants, from strained cells in the ground state's own method, give the speeds and the Debye temperature. Cahill's model gives the conductivity of a glass, and Slack's formula a rough one for the crystal, with no scattering calculated and the anharmonicity guessed from Poisson's ratio. In our test on 51 measured crystals, with r²SCAN's elastic constants, Slack's was typically off by a factor of 2.6, either way. The ground state's own program gives the stresses. Our own scripts fit the elastic constants to them, and apply the published formulas."}, "structure": {"cell": {"a": 4.238, "c": 29.048}, "sites": [["Bi", "6c", 0, 0, 0.4009], ["Se", "3a", 0, 0, 0], ["Se", "6c", 0, 0, 0.2112]], "relaxed_in": "rVV10", "starting_structure": "a measured one from the Crystallography Open Database"}, "values": {"longitudinal_sound_speed_of_a_polycrystal_in_km/s": 3.02, "shear_sound_speed_of_a_polycrystal_in_km/s": 1.72, "Debye_mean_of_the_sound_speeds_in_km/s": 1.85, "highest_sound_speed_in_any_direction_in_km/s": 3.56, "lowest_sound_speed_in_any_direction_in_km/s": 1.39, "acoustic_impedance_of_a_polycrystal_in_MRayl": 21.8, "Debye_temperature_from_the_elastic_constants_in_K": 177, "least_lattice_thermal_conductivity_at_300_K_by_Cahill's_model_in_W/(m_K)": 0.36, "lattice_thermal_conductivity_at_300_K_by_Slack's_formula_in_W/(m_K)": 3.4}, "notes_on_the_results": {"notes": ["Sound, from the elastic constants by VASP's rVV10: in a polycrystal 3.02 km/s lengthwise and 1.72 in shear, from a bulk modulus of 37.7 GPa, a shear modulus of 21.3 GPa and a density of 7.22 g/cm³. Its acoustic impedance is 21.8 MRayl.", "The three waves' speeds in km/s are 3.35, 2.28 and 1.39 along a; 2.48, 1.78 and 1.78 along c. Over all directions they range from 1.39 to 3.56.", "Debye temperature: 177 K, from a mean speed of 1.85 km/s, which is over the single crystal's directions and weights the slowest waves most.", "Cahill's model gives 0.36 W/(m K) at 300 K for the conductivity that its lattice would have as a glass, which is roughly the least that it could have.", "Slack's formula gives 3.4 W/(m K) at 300 K, for 5 atoms in the primitive cell and a Grüneisen parameter of 1.56, which is only guessed from Poisson's ratio, 0.26. No scattering of phonons was calculated."]}, "run_times": {"this_calculation": ["The learned potential PET-OMat, finite-difference Hessian to precondition DFT's relaxation, 5 runs (5 atoms): 7 to 12 s each on 4 vCPUs (Intel Xeon), summing to 45 s.", "VASP, rVV10 relaxation in a fixed cell for the elastic constants, 5 runs (5 atoms, 16×16×16 k-mesh): from 6.9 min (2 steps) to 46 min (3 steps) on 16 vCPUs, summing to 2.9 h.", "VASP, rVV10 single point for the elastic constants (5 atoms, 16×16×16 k-mesh): 4.0 min on 16 vCPUs (Intel Xeon).", "Together these used 47 vCPU-hours."]}}